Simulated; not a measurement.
{"material": "P6₃/mmc Nb₄AlC₃(0001) on Pm-3m VTc(111)", "family": "joints between two conductors", "design": {"substrate": "VTc", "film": "Nb4AlC3", "fit": 1}, "method": "One abrupt interface between two stoichiometric slabs in vacuum, at 0 K, with the film strained to the substrate. Indices are on the axes of each space group's standard setting. Each crystal was relaxed beforehand in r²SCAN+rVV10 in VASP. The learned potential PET-MAD ranked its faces and endings, and with D3 chose the arrangement, and but for magnetic metals and some other magnets set the film's thinning and inner displacements and each slab's far face, which DFT holds as they are. r²SCAN+rVV10 in our DFT code (PAW, 480 eV, dipole correction) relaxed up to 6 Å on each side of the interface, and the same atoms of each slab alone, for up to three pairs of endings. The values are those of the pair with the highest work of separation less the cost of its two cuts, which is the potential's less what the bare slabs gain in DFT.", "check_against_measurements": {"summary": "The works were compared with published values for 30 pairs. The 6 pairs of solid elements, whose values rest on estimated surface energies, were 0.27 J/m² off (root mean square), but the 24 of a metal on a carbide, nitride or boride, mostly measured as liquid drops and then raised by 28% (the median by which the solid metals' calculated surface energies exceed their liquids' measured surface tensions), were 1.3 J/m² too high on average, and their differences hardly beat predicting none (1.15 against 1.26 J/m²). The work functions of 41 faces, nearly all of elements, were 0.31 eV off, and 0.11 eV too low on average. Works between other compounds, and the distance, are unchecked. About a fifth of the library was added after this comparison: most of its magnets, ordered alloys and semimetals, every crystal of over 24 atoms, and those with Pr, Nd or a noble gas.", "properties": {"work of separation": {"bar": "missed, with an error in a change of 1.18 J/m², against a bar of 0.45 and 1.44 for predicting no change", "least_change_taken_as_resolved": "1.45 J/m²"}, "contact potential": {"bar": "missed, with an error in a change of 0.41 eV, against a bar of 0.30 and 0.82 for predicting no change", "least_change_taken_as_resolved": "0.45 eV"}}}, "warnings": ["Nothing tests how far the two crystals would react in time, or whether this interface could be grown. Other faces, endings or oxygen contents can give very different values."], "caution": "Some of these results are doubtful; see the notes after them.", "substrate": {"formula": "VTc", "space_group": "Pm-3m", "lattice_lengths_A": [3.003, 3.003, 3.003], "face": "(111)", "cells_in_the_ending": 1, "outer_planes_before_relaxing": "Tc, V at 0.9 Å, Tc at 1.7 Å, V at 2.6 Å", "on_the_relaxed_bare_face": "each element's outermost atom lies at a depth of 0.0 Å for Tc and 0.7 Å for V", "bare_work_function_eV": 4.17}, "film": {"formula": "Nb4AlC3", "space_group": "P6_3/mmc", "lattice_lengths_A": [3.135, 3.135, 24.262], "face": "(0001)", "cells_in_the_ending": 1, "outer_planes_before_relaxing": "Al, Nb at 2.3 Å", "on_the_relaxed_bare_face": "each element's outermost atom lies at a depth of 0.0 Å for Al, 2.2 Å for Nb and 3.4 Å for C", "note": "The lattice lengths are the unstrained crystal's, and the bare levels the strained film's.", "bare_work_function_eV": 4.21}, "fit": "7 cells of Nb₄AlC₃(0001) on 4 of VTc(111), with [1-540] along [10-1], in 62.5 Å² and 112 atoms; the film is strained by +2.4% and +2.4% in the plane and −1.8% along its normal", "values": {"work_of_separation_J_per_m2": 4.93, "shortest_distance_across_A": 2.42, "contact_potential_eV": 0.04}, "standard_errors": {"work_of_separation_J_per_m2": 0.29, "contact_potential_eV": 0.19, "shortest_distance_across_A": 0.02}, "definitions": {"work_of_separation_J_per_m2": "The energy to part the interface into two relaxed slabs, with the film still strained.", "shortest_distance_across_A": "The shortest distance between an atom of the substrate and one of the film.", "contact_potential_eV": "The film's work function less the substrate's, on the bare faces that join.", "standard_errors": "Rough allowances for tied endings, a field in a slab, charge in r²SCAN's bands or a semimetal's gap on the k-mesh. They aren't statistical, and leave out the method's own error."}, "search": ["the learned potential PET-MAD, with D3's dispersion, relaxed 64 placings of 4 pairs of endings, and has a work of separation of 5.14 J/m² for this one", "VTc ends, before relaxing and in one cell of its face, in Tc, V at 0.9 Å, Tc at 1.7 Å, V at 2.6 Å", "Nb₄AlC₃ ends, before relaxing and in one cell of its face, in Al, Nb at 2.3 Å"], "other_endings": ["in the same DFT with Nb₄AlC₃ ending in Nb, C at 1.2 Å, Nb at 2.5 Å, which ranks 0.54 J/m² behind: contact potential +0.42 eV and work of separation 4.36 J/m², with a bare work function of 4.59 eV for Nb₄AlC₃ and Nb–Tc nearest across (its joined cell's furthest atom, of Tc, moved 0.33 Å)", "in the same DFT with VTc ending in V, Tc at 0.9 Å, V at 1.7 Å, Tc at 2.6 Å and Nb₄AlC₃ ending in Nb, C at 1.2 Å, Nb at 2.5 Å, which ranks 0.71 J/m² behind: contact potential +0.59 eV and work of separation 4.17 J/m², with a bare work function of 4.00 eV for VTc, a bare work function of 4.59 eV for Nb₄AlC₃ and Nb–V nearest across (its joined cell's furthest atom, of V, moved 0.40 Å)", "another pair of endings ties with the first, in this ranking or in the potential's alone, so its values could have come first"], "bonding": "shortest distance across 2.42 Å (Al–V, the film's atom first); contacts within 1.17 times their covalent radii and 0.7 Å of both atoms' shortest: Al–V 16.0 per nm² at 2.42–3.08 Å, Al–Tc 33.6 per nm² at 2.50–2.82 Å", "structure": {"cell_A": [[8.494, 0.0, 0.0], [-4.247, 7.356, 0.0], [0.0, 0.0, 35.84]], "symbols": "V Tc V Tc V Tc V Tc V Tc V Tc V Tc V Tc V Tc V Tc V Tc V Tc V Tc V Tc V Tc V Tc V Tc V Tc V Tc V Tc V Tc V Tc V Tc V Tc V Tc V Tc V Tc V Tc Nb C Nb C Nb C Nb Al Nb C Nb C Nb C Nb Al Nb C Nb C Nb C Nb Al Nb C Nb C Nb C Nb Al Nb C Nb C Nb C Nb Al Nb C Nb C Nb C Nb Al Nb C Nb C Nb C Nb Al", "substrate_atoms": 56, "positions_from_the_learned_potential_A": [[0.0, 2.45, 7.03], [2.12, 1.23, 7.77], [-4.25, 7.36, 8.47], [-0.0, 2.45, 9.39], [2.12, 1.23, 10.28], [4.25, 7.36, 11.11], [0.0, 2.45, 11.98], [2.12, 1.23, 12.83], [-4.25, 7.36, 13.69], [-0.01, 2.45, 14.54], [2.13, 1.23, 15.39], [0.03, 0.01, 16.24], [0.06, 2.43, 17.07], [2.12, 1.23, 18.07], [-2.12, 6.13, 7.03], [-0.0, 4.9, 7.77], [-2.12, 3.68, 8.47], [-2.12, 6.13, 9.39], [-0.0, 4.9, 10.28], [6.37, 3.68, 11.11], [-2.12, 6.13, 11.98], [-0.0, 4.9, 12.83], [-2.12, 3.68, 13.74], [-2.12, 6.13, 14.54], [-0.02, 4.9, 15.43], [-2.12, 3.68, 16.35], [-2.12, 6.21, 17.07], [0.07, 4.98, 17.95], [4.25, 2.45, 7.03], [6.37, 1.23, 7.77], [0.0, 7.36, 8.47], [4.25, 2.45, 9.39], [6.37, 1.23, 10.28], [-0.0, 7.36, 11.11], [4.25, 2.45, 11.98], [6.37, 1.23, 12.83], [4.25, 0.0, 13.69], [4.25, 2.46, 14.54], [6.38, 1.25, 15.43], [4.23, 0.02, 16.24], [4.19, 2.42, 17.07], [6.41, 1.14, 17.94], [2.13, 6.13, 7.03], [4.25, 4.9, 7.77], [2.13, 3.68, 8.47], [2.12, 6.13, 9.39], [4.25, 4.9, 10.28], [2.12, 3.68, 11.11], [2.12, 6.13, 11.98], [4.25, 4.9, 12.83], [2.12, 3.68, 13.69], [2.12, 6.13, 14.52], [4.27, 4.89, 15.43], [2.12, 3.65, 16.24], [2.12, 6.13, 16.98], [4.16, 4.92, 17.94], [5.77, 0.51, 28.81], [3.95, 0.86, 27.73], [0.31, 6.47, 26.39], [5.78, 0.51, 25.12], [3.97, 0.86, 23.79], [0.33, 6.49, 22.45], [5.77, 0.58, 21.31], [4.19, 0.13, 18.93], [3.35, 2.61, 28.81], [1.53, 2.97, 27.73], [2.13, 1.22, 26.39], [3.35, 2.61, 25.12], [1.53, 2.98, 23.79], [2.13, 1.21, 22.51], [3.31, 2.59, 21.37], [2.06, 3.57, 18.93], [-1.51, 6.82, 28.81], [-3.33, 7.17, 27.73], [-2.72, 5.42, 26.39], [-1.51, 6.82, 25.12], [-3.34, 7.16, 23.79], [-2.71, 5.46, 22.56], [-1.51, 6.86, 21.37], [-4.11, 7.34, 18.93], [0.92, 4.72, 28.81], [-0.9, 5.07, 27.73], [-0.29, 3.32, 26.39], [0.92, 4.72, 25.12], [-0.87, 5.09, 23.8], [-0.26, 3.29, 22.56], [0.87, 4.69, 21.31], [-2.18, 5.22, 19.33], [0.31, 1.56, 28.81], [6.99, 1.91, 27.73], [7.6, 0.16, 26.39], [0.31, 1.56, 25.12], [6.99, 1.88, 23.8], [7.6, 0.14, 22.45], [0.35, 1.55, 21.37], [-0.73, 2.95, 19.33], [3.95, 5.77, 28.81], [2.13, 6.12, 27.73], [2.74, 4.37, 26.39], [3.96, 5.77, 25.12], [2.14, 6.12, 23.74], [2.72, 4.37, 22.45], [4.01, 5.74, 21.31], [2.12, 6.13, 19.39], [-2.11, 3.67, 28.81], [4.56, 4.02, 27.73], [5.17, 2.27, 26.39], [-2.11, 3.66, 25.12], [4.53, 4.03, 23.8], [5.12, 2.25, 22.56], [-2.11, 3.67, 21.54], [5.06, 2.85, 19.33]], "relaxed_positions_A": [[0.0, 2.45, 7.03], [2.12, 1.23, 7.77], [-4.25, 7.36, 8.47], [-0.0, 2.45, 9.39], [2.12, 1.23, 10.28], [4.25, 7.36, 11.11], [0.0, 2.45, 11.98], [2.11, 1.23, 12.86], [-4.25, 7.35, 13.71], [-0.03, 2.46, 14.57], [2.11, 1.23, 15.42], [0.01, 0.03, 16.26], [0.02, 2.44, 17.13], [2.09, 1.25, 18.17], [-2.12, 6.13, 7.03], [-0.0, 4.9, 7.77], [-2.12, 3.68, 8.47], [-2.12, 6.13, 9.39], [-0.0, 4.9, 10.28], [6.37, 3.68, 11.11], [-2.12, 6.13, 11.98], [-0.01, 4.91, 12.86], [-2.13, 3.68, 13.75], [-2.13, 6.14, 14.58], [-0.04, 4.91, 15.46], [-2.15, 3.69, 16.35], [-2.14, 6.21, 17.15], [0.02, 4.99, 18.02], [4.25, 2.45, 7.03], [6.37, 1.23, 7.77], [0.0, 7.36, 8.47], [4.25, 2.45, 9.39], [6.37, 1.23, 10.28], [-0.0, 7.36, 11.11], [4.25, 2.45, 11.98], [6.36, 1.23, 12.86], [4.24, 0.01, 13.71], [4.23, 2.47, 14.58], [6.35, 1.25, 15.46], [4.2, 0.04, 16.26], [4.17, 2.44, 17.14], [6.37, 1.17, 17.99], [2.13, 6.13, 7.03], [4.25, 4.9, 7.77], [2.13, 3.68, 8.47], [2.12, 6.13, 9.39], [4.25, 4.9, 10.28], [2.12, 3.68, 11.11], [2.12, 6.13, 11.98], [4.24, 4.91, 12.86], [2.11, 3.69, 13.71], [2.11, 6.14, 14.57], [4.24, 4.9, 15.45], [2.08, 3.67, 16.26], [2.11, 6.13, 17.07], [4.15, 4.94, 18.0], [5.74, 0.51, 28.97], [3.92, 0.86, 27.89], [0.28, 6.47, 26.55], [5.74, 0.51, 25.27], [3.92, 0.86, 23.94], [0.3, 6.49, 22.63], [5.76, 0.57, 21.46], [4.18, 0.15, 19.01], [3.32, 2.61, 28.97], [1.5, 2.97, 27.89], [2.1, 1.22, 26.55], [3.32, 2.61, 25.27], [1.49, 2.96, 23.95], [2.11, 1.21, 22.68], [3.26, 2.58, 21.5], [2.04, 3.61, 19.01], [-1.54, 6.82, 28.97], [-3.36, 7.17, 27.89], [-2.75, 5.42, 26.55], [-1.54, 6.82, 25.27], [-3.35, 7.16, 23.94], [-2.74, 5.45, 22.71], [-1.52, 6.87, 21.49], [-4.17, 7.35, 19.01], [0.89, 4.72, 28.97], [-0.93, 5.07, 27.89], [-0.32, 3.32, 26.55], [0.89, 4.72, 25.27], [-0.92, 5.07, 23.96], [-0.3, 3.29, 22.72], [0.84, 4.7, 21.45], [-2.23, 5.22, 19.43], [0.28, 1.56, 28.97], [6.96, 1.91, 27.89], [7.56, 0.17, 26.55], [0.28, 1.56, 25.27], [6.96, 1.89, 23.97], [7.57, 0.14, 22.64], [0.33, 1.53, 21.51], [-0.75, 2.96, 19.43], [3.92, 5.77, 28.97], [2.1, 6.12, 27.89], [2.71, 4.37, 26.55], [3.92, 5.77, 25.27], [2.1, 6.11, 23.92], [2.69, 4.37, 22.64], [3.96, 5.73, 21.45], [2.09, 6.14, 19.49], [-2.14, 3.67, 28.97], [4.53, 4.02, 27.89], [5.14, 2.27, 26.55], [-2.14, 3.66, 25.27], [4.51, 4.01, 23.97], [5.1, 2.26, 22.72], [-2.15, 3.66, 21.64], [5.02, 2.84, 19.43]], "largest_force_eV_per_A": 0.023}, "notes_on_the_results": {"warnings": ["The joined cell has rearranged, moving an atom of Al in Nb₄AlC₃ by 1.3 Å, and another search could end elsewhere."]}, "run_times": ["structure search with the learned potential PET-MAD and D3 (112 atoms): 203 s on 16 vCPUs (AMD EPYC).", "r²SCAN+rVV10 relaxation of a slab in our DFT code, 7 runs (56 to 112 atoms): 44 to 432 s each on 16 vCPUs (AMD EPYC).", "r²SCAN+rVV10 single point of a slab in our DFT code, 7 runs (56 to 112 atoms): 14 to 216 s each on 16 vCPUs (AMD EPYC)."]}